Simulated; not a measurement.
{"formula": "SrMg22Ga6", "space_group": "Fm-3m", "property": "Bader charges", "method": {"name": "r²SCAN, with Bader's analysis of an all-electron density by linearised augmented plane waves (LAPW), on the structure that was relaxed by PAW", "program": "The DFT code, after a first analysis in the DFT code", "known_error": "LAPW is used since a first analysis by PAW showed a very flat density between the atoms. There a small change of the density can create, remove or multiply the electrons outside the atoms, and the DFT code warns that even a small error or strain can change an atom's charge by over 1 e. We give no figure for LAPW's own error, and these values are for one functional, one volume and one k-mesh, and for its default basis. A larger basis can still change or remove a faint maximum."}, "notes": ["Sites are numbered by element in the order of the structure's list, and are given only where an element's atoms differ by 0.05 e or more.", "A Bader charge is not an oxidation state: in a salt it's usually smaller, and in an alloy it also counts how the atoms share the space.", "Our own script averages the atoms' charges, and gives any maximum of the density on a bond between two like atoms of a non-metal or metalloid to those atoms.", "Electrons between the atoms, as in an electride, count as an atom's unless the density has a maximum there."], "structure": {"cell": {"a": 13.783}, "sites": [["Sr", "4a", 0, 0, 0], ["Mg", "8c", 0.25, 0.25, 0.25], ["Mg", "32f", 0.3817, 0.3817, 0.3817], ["Mg", "48h", 0, 0.1757, 0.1757], ["Ga", "24e", 0.2623, 0, 0]], "relaxed_in": "r²SCAN", "starting_structure": "a calculated one from the Alexandria database"}, "values": {"mean_charges_e": {"Sr": 1.16, "Mg": 1.04, "Ga": -3.66}, "charges_of_unlike_sites_e": {"Mg1": -0.11, "Mg2": 1.25, "Mg3": 1.08}, "mean_basin_volumes_Å3": {"Sr": 20.6, "Mg": 13.3, "Ga": 53.0}, "electrons_outside_the_atoms_per_formula_unit": 1.97}, "ground_state": {"method": "r²SCAN", "program": "dft", "energy_above_hull_meV_per_atom": 51, "magnetic_order": "none"}, "notes_on_the_results": {"notes": ["The density has maxima away from the nuclei, whose 1.97 electrons per formula unit belong to no atom.", "Those maxima are faint: on the way to a nearby nucleus the density falls by at most 0.16%. The charges of a formula unit's atoms add up to the electrons outside the atoms, and so depend on them too.", "Without the faint maxima, the charge of one of Mg's sites would be about 0.16 e lower, by a rough estimate that shares each maximum equally among its nearest atoms.", "No other run in this record confirms LAPW's figures.", "The basins leave out 3% of the cell, where the density is under 0.001 electrons per bohr³ or belongs to no atom."]}, "run_times": {"this_property": ["r²SCAN single point with Bader charges (29 atoms, 5×5×5 k-mesh): 43 s on 16 vCPUs (Intel Xeon).", "r²SCAN all-electron LAPW single point with Bader charges (29 atoms, 5×5×5 k-mesh): 2.5 min on 4 vCPUs (Intel Xeon).", "Together these used 22 vCPU-minutes."]}}